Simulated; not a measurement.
{"formula": "SrYRh2", "space_group": "P4/mmm", "property": "electric field gradients and quadrupole couplings", "method": {"name": "r²SCAN", "program": "dft", "known_error": "In our tests on 74 crystals, 83 quadrupole couplings of various elements lay typically 10% from the measured ones, and within 25% four times in five, though small ones can be far off."}, "notes": ["The gradients are for atoms at rest. Vzz is the tensor's principal value of largest size. A coupling is the size of eQVzz/h, for the isotope's tabulated quadrupole moment Q (Stone, IAEA, INDC(NDS)-0833, 2021)."], "caution": "Some of these results are doubtful; see the notes after them.", "structure": {"cell": {"a": 3.459, "c": 7.202}, "sites": [["Sr", "1a", 0, 0, 0], ["Y", "1b", 0, 0, 0.5], ["Rh", "2h", 0.5, 0.5, 0.2833]], "relaxed_in": "r²SCAN", "starting_structure": "a calculated one from the Alexandria database"}, "values": {"sites": {"Sr": {"Vzz_1e21_V_per_m2": -4.1, "asymmetry": 0.0, "Vzz_axis": "along c", "isotope": "87Sr", "quadrupole_coupling_size_MHz": 30.2, "highest_NQR_line_MHz": 5.04}, "Y": {"Vzz_1e21_V_per_m2": 2.36, "asymmetry": 0.0}, "Rh": {"Vzz_1e21_V_per_m2": null}}}, "ground_state": {"method": "r²SCAN", "program": "dft", "energy_above_hull_meV_per_atom": 100, "magnetic_order": "none"}, "notes_on_the_results": {"notes": ["In 10²¹ V/m², Vzz comes out as −0.15 (asymmetry 0.00) at Rh. That isn't given as a value, since it changes much with the k-points.", "At Y, a coarser mesh of k-points may change the gradient by up to a quarter, or by 0.04 × 10²¹ V/m² where it is small."]}, "run_times": {"this_property": ["r²SCAN single point with electric field gradients (4 atoms, 11,264 k-points): 16 s on 16 vCPUs (Intel Xeon).", "r²SCAN single point with electric field gradients (4 atoms, 4,536 k-points): 40 s on 4 vCPUs (Intel Xeon).", "Together these used 6.9 vCPU-minutes."]}}